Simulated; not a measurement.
{"formula": "Cs4Ag6S5", "space_group": "P31m", "property": "refractive index and optical absorption", "method": {"name": "r²SCAN+rVV10 by independent particles, moved to HSE06's gap, without excitons, local fields, phonons or spin–orbit coupling", "program": "dft", "known_error": "In our tests on 54 crystals with direct gaps over 1.2 eV, it missed the refractive index measured below the gap by 3% on average, while Abbe numbers were about a quarter too high, and absorption near the edge was often only half the measured."}, "notes": ["The onsets share the error of HSE06's gap. In our tests on 80 compounds of Cu or Ag, HSE06 missed the measured gap by 0.35 eV on average, and was usually too narrow.", "Coordinates of k are in the reciprocal axes of the conventional cell.", "The remaining notes are on the crystal's structure and ground state.", "r²SCAN+rVV10 puts Cu's and Ag's filled d levels too high, so such a compound's gap is typically 0.6 to 1.1 eV too narrow, and can close."], "structure": {"cell": {"a": 9.897, "c": 5.731}, "sites": [["Cs", "1a", 0, 0, 0], ["Cs", "3c", 0.3806, 0, 0.3827], ["Ag", "6d", 0.1701, 0.6998, 0.8509], ["S", "2b", "1/3", "2/3", 0.1183], ["S", "3c", 0.7302, 0, 0.5968]], "relaxed_in": "r²SCAN+rVV10", "starting_structure": "a calculated one from the Open Quantum Materials Database"}, "values": {"refractive_index_at_long_wavelengths": 2.08, "electronic_permittivity": 4.34, "refractive_index_at_589_nm": 2.19, "refractive_index_at_589_nm_by_polarisation": {"across c": 2.22, "along c": 2.14}, "birefringence_at_long_wavelengths": 0.058, "birefringence_at_589_nm": 0.079, "abbe_number": 13, "onset_of_direct_absorption_at_1_per_μm_eV": 3.43, "onset_above_band_gap_eV": 0.28, "onset_of_direct_absorption_at_10_per_μm_eV": 3.76, "direct_absorption_at_589_nm_per_μm": 0, "efficiency_of_an_ideal_solar_cell_0.5_μm_thick_by_direct_absorption_percent": 1.4}, "ground_state": {"method": "r²SCAN+rVV10", "program": "dft", "energy_above_hull_meV_per_atom": 22, "magnetic_order": "none"}, "notes_on_the_results": {"notes": ["Every transition is moved up by 0.69 eV, which makes the least direct gap 3.43 eV, as in HSE06. The band gap in HSE06 is 3.15 eV, and without phonons nothing is absorbed between the two.", "The transition across r²SCAN+rVV10's least direct gap, at a point near k = (0.31, 0.31, 0.08), is weak: its Kane energy 2|p|²/m is 0.38 eV, as a mean over polarisations (0.57 across c and 0.01 along c). That is summed over the 2 transitions within about 0.03 eV of the lowest. The first transition at that point whose mean Kane energy is 1 eV or more lies 0.28 eV higher.", "The polarisations' onsets lie close together: their spread, from where one reaches 1 per μm to where all do, is 0.02 eV.", "Up to 10 eV, the mean ε₂, smoothed by 0.1 eV, has a peak of 6.7 at 5.3 eV.", "Sunlight (AM1.5G) offers 1.2 mA/cm² above the band gap of 3.15 eV, of which a film 500 nm thick on a mirror, with no reflection at its front, absorbs 0.5 by direct transitions. With only the radiative loss of a perfect absorber with that gap, a film's efficiency would be 1.4%."]}, "run_times": {"this_property": ["HSE06 single point with band energies (15 atoms, 24 k-points, bands at 3 k-points): 89 s on 16 vCPUs (Intel Xeon).", "r²SCAN+rVV10 single point with independent-particle optics (15 atoms, 45 k-points, 174 bands, k·p interpolation between the k-points): 2.0 min on 4 vCPUs (Intel Xeon).", "r²SCAN+rVV10 single point with independent-particle optics (15 atoms, 45 k-points, 1 k-point for the optics, 35 empty bands): 84 s on 4 vCPUs (Intel Xeon).", "Together these used 38 vCPU-minutes."]}}